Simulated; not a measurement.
{"series": "The residual resistivity of Ir (fcc) with Pt on sites of Ir", "what_changes": "their number", "about": "These values are gathered from the members' own records, and the series may have further members that aren't given here. A pair of members is compared in the methods that have both. The methods disagree on it if two put it in opposite orders, each by more than any stated margin, and it's otherwise too close to tell if one is within that margin. Signs are counted likewise. A percentage is null where the mean size is within the margin. Agreement between methods doesn't show that they're right.", "quantities": [{"quantity": "the residual resistivity, in µΩ·cm", "methods_and_checks": ["The Kubo–Greenwood formula on plane-wave DFT in VASP, with our own extrapolation from an added scattering rate η to none, in three random supercells of about 200 sites, with their atoms at rest after relaxations by a learned potential and then PBEsol. The cells' scatter leaves a value unsure by several per cent or more, in all the methods alike, so close members' order is unsure. We didn't calculate whether a crystal would hold so much disorder. We compared about 680 of our results with about 3 defects for each 100 sites, in PBEsol, with the dilute limit by another method and program, which they needn't match exactly. In hosts with ample carriers, about 530 defects with no spin gave a median of 0.99 times that limit, with four fifths between 0.78 and 1.22 times, and all between 0.3 and 2.5. Another 70 weak scatterers, whose limit is under 5 µΩ·cm, gave 0.8 to 2.3 times, and 34 that were run with spin 0.2 to 1.9. In semimetals and other hosts with few carriers, 46 gave 0.1 to 3.3 times. That leaves out the cases that we call unresolved and ten whose guests lay in another place, and no larger amount was compared. The functionals share these errors, so their spread is no bound on them. This method narrowly passed its lab check on crystals. r²SCAN (or PBEsol, for three with moments) was off by a factor of 1.32 on average, where our limit for passing is 1.35, against the measured residual resistivities of 21 crystals with 2 to 26% of vacancies or solutes. It gave 0.6 to 1.3 times the measured value, but 3.5 times for one nitride whose perfect crystal is unstable. It put in the right order all ten pairs that differ only in amount, and whose measured values differ by over 20%. None had interstitials or exchanged atoms, and none was of NiAl, TiN, Ru, Mo, Rh or Ir."], "members": [{"member": "5.8 for each 100 of all its sites", "note": "Spin–orbit coupling, which these values lack, raised the resistivity of a lone defect of their sort by 19% in our other runs.", "r²SCAN": 3.5, "PBEsol": 3.5, "LDA": 3.4}, {"member": "25.0 for each 100 of all its sites", "note": "Spin–orbit coupling, which these values lack, raised the resistivity of a lone defect of their sort by 19% in our other runs.", "r²SCAN": 13.4, "PBEsol": 12.9, "LDA": 12.7}], "agreement": {"margin": 2.0, "all methods": {"on_each_member's_sign": {"agree": 2, "disagree": 0}, "on_each_pair's_order": {"agree": 1, "disagree": 0}}, "PBEsol against r²SCAN": {"on_each_member's_sign": {"agree": 2, "disagree": 0}, "on_each_pair's_order": {"agree": 1, "disagree": 0}, "mean_difference": -0.25, "mean_absolute_difference_as_percent_of_the_mean_size": 3.0, "mean_absolute_difference_in_changes_between_members_as_percent_of_their_mean_size": 5.1}, "LDA against r²SCAN": {"on_each_member's_sign": {"agree": 2, "disagree": 0}, "on_each_pair's_order": {"agree": 1, "disagree": 0}, "mean_difference": -0.4, "mean_absolute_difference_as_percent_of_the_mean_size": 4.7, "mean_absolute_difference_in_changes_between_members_as_percent_of_their_mean_size": 6.1}}}]}